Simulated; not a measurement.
{"formula": "Mg4HgS5", "space_group": "R3m", "property": "large polarons", "method": {"name": "r²SCAN, by Fröhlich's model and Feynman's solution of it, from the band masses, the Born charges and the vibrations at Γ", "program": "dft", "known_error": "In our tests on six simple semiconductors and halides, the electrons' coupling lay within 20% of the value that follows from measurements in five (listed by Devreese, arXiv:cond-mat/0004497) and was half of it in CuCl (whose measured phonon we took from memory), and holes, edges of d or f bands and compounds of Pb, Bi or Po weren't tested."}, "notes": ["Spin–orbit coupling is left out. Where an edge is made of the levels of Hg, other than s levels, it can change that carrier's mass severalfold, and the other values change with the mass.", "Masses are in electron masses, at the polar phonons' energy from each band edge, and α is the Fröhlich coupling. The model leaves out short-range forces, which can trap a carrier whatever its α.", "The remaining notes are on the crystal's structure and ground state.", "The gap in r²SCAN is typically 20 to 30% too narrow, by our tests."], "caution": "Some of these results are doubtful; see the notes after them.", "values": {"electron_frohlich_coupling": null, "electron_polaron_binding_meV": null, "electron_polaron_mass_m_e": null, "hole_frohlich_coupling": null, "hole_polaron_binding_meV": null, "hole_polaron_mass_m_e": null, "mean_longitudinal_polar_phonon_meV": null}, "structure": {"cell": {"a": 4.044, "c": 49.432}, "sites": [["Mg", "3a", 0, 0, 0], ["Mg", "3a", 0, 0, 0.1969], ["Mg", "3a", 0, 0, 0.3988], ["Mg", "3a", 0, 0, 0.7978], ["Hg", "3a", 0, 0, 0.597], ["S", "3a", 0, 0, 0.1472], ["S", "3a", 0, 0, 0.3492], ["S", "3a", 0, 0, 0.5454], ["S", "3a", 0, 0, 0.7482], ["S", "3a", 0, 0, 0.9505]], "relaxed_in": "r²SCAN", "starting_structure": "a calculated one from the Alexandria database"}, "ground_state": {"method": "r²SCAN", "program": "dft", "energy_above_hull_meV_per_atom": 38, "magnetic_order": "none"}, "notes_on_the_results": {"notes": ["A polar vibration is so soft that the coupling depends on small errors in the forces. The lowest polar one lies at 27 cm⁻¹, and its kinetic energy is 46% Hg, 32% S and 22% Mg. Adding (2.5 meV)² to the square of each vibration's energy changes the coupling by more than our limit of 8%.", "ε∞ is 4.47 and ε₀ is 8.22, and 1/ε∞ − 1/ε₀, as a mean over directions, is 0.102. The longitudinal polar modes that screen most lie between 11 and 52 meV. One mean stands for them only roughly. Of all this, only ε∞ counts as a value.", "Electrons, at Γ: the conductivity mass is 0.27, and α uses ⟨√m⟩² = 0.28. Summed over the polar modes, α is 1.14, and with a mean phonon of 35 meV the length √(ħ/2mω) is 19.5 Å. The polaron is bound by 40.9 meV, and its mass is 0.34. None of these numbers for the electrons counts as a value, since they rest on that soft vibration.", "Holes, at Γ: the conductivity mass is 1.5, and α uses ⟨√m⟩² = 1.3, over 2 bands. Summed over the polar modes, α is 2.36, and with a mean phonon of 37 meV the length √(ħ/2mω) is 9.0 Å. The polaron is bound by 89.6 meV, and its mass is 3.2. With the band's anisotropy, the coupling is taken to add to the polaron's mass as α = 3.50 would in a round band. The bands' mixing, which is left out, would make the polaron heavier. By direction and band, the masses run from about 0.21 to 58 or more, so one mass stands for them only roughly. None of these numbers for the holes counts as a value, since they rest on that soft vibration."]}, "run_times": {"this_property": ["r²SCAN DFPT Γ-point phonons, permittivity and Born charges with their ground state (10 atoms, 100 k-points, further k-points of its own for the field's response): 55 s on 16 vCPUs (AMD EPYC).", "r²SCAN single point with band energies (10 atoms, 49 k-points, bands at 56 k-points): 21 s on 4 vCPUs (AMD EPYC).", "Together these used 16 vCPU-minutes."]}}